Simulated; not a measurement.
{"formula": "CaAg2Au8", "space_group": "C2/m", "property": "electric field gradients and quadrupole couplings", "method": {"name": "r²SCAN", "program": "dft", "known_error": "These runs use's own PAW data, which differ from the ground state's."}, "notes": ["The gradients are for atoms at rest. Vzz is the tensor's principal value of largest size. A coupling is the size of eQVzz/h, for the isotope's tabulated quadrupole moment Q (Stone, IAEA, INDC(NDS)-0833, 2021). A site's number counts its element's sites in the structure's order.", "Spin–orbit coupling is left out, which can move the gradients at and beside Au. In our tests it moved some heavy elements' by next to nothing, and Bi's in Bi₂Se₃ by over half."], "caution": "Some of these results are doubtful; see the notes after them.", "values": {"sites": {"Ca": {"Vzz_1e21_V_per_m2": 0.27, "asymmetry": 0.04, "isotope": "43Ca", "quadrupole_coupling_size_MHz": 0.268, "highest_NQR_line_MHz": 0.057}, "Ag": {"Vzz_1e21_V_per_m2": -1.4, "asymmetry": 0.45}, "Au1": {"Vzz_1e21_V_per_m2": 7.87, "asymmetry": 0.23, "Vzz_axis": "at 53° to its shortest bond (to Ag)", "isotope": "197Au", "quadrupole_coupling_size_MHz": 104, "highest_NQR_line_MHz": 52.5}, "Au2": {"Vzz_1e21_V_per_m2": 6.18, "asymmetry": 0.42, "Vzz_axis": "towards a neighbouring Au", "isotope": "197Au", "quadrupole_coupling_size_MHz": 81.8, "highest_NQR_line_MHz": 42.1}, "Au3": {"Vzz_1e21_V_per_m2": -9.9, "asymmetry": 0.73, "Vzz_axis": "at 43° to its shortest bond (to Ag)", "isotope": "197Au", "quadrupole_coupling_size_MHz": 131, "highest_NQR_line_MHz": 71.1}, "Au4": {"Vzz_1e21_V_per_m2": -6.76, "asymmetry": 0.52, "Vzz_axis": "at 34° to its shortest bond (to Au)", "isotope": "197Au", "quadrupole_coupling_size_MHz": 89.4, "highest_NQR_line_MHz": 46.6}}}, "structure": {"cell": {"a": 15.175, "b": 4.129, "c": 6.621, "beta": 105.41}, "sites": [["Ca", "2a", 0, 0, 0], ["Ag", "4i", 0.2741, 0, 0.3671], ["Au", "4i", 0.0935, 0, 0.4545], ["Au", "4i", 0.1842, 0, 0.9139], ["Au", "4i", 0.36, 0, 0.812], ["Au", "4i", 0.451, 0, 0.2804]], "relaxed_in": "r²SCAN", "starting_structure": "a calculated one from the Alexandria database"}, "ground_state": {"method": "r²SCAN", "program": "dft", "energy_above_hull_meV_per_atom": 38, "magnetic_order": "none"}, "notes_on_the_results": {"notes": ["At Au4, a coarser mesh of k-points changes the gradient by 5%.", "By Löwdin's projections in the DFT code, Au1's d orbitals hold 9.78 electrons, and dxy + dx²−y² − (dxz + dyz)/2 − dz² is +0.01, with z along the axis of Vzz; Au3's d orbitals hold 9.76 electrons, and dxy + dx²−y² − (dxz + dyz)/2 − dz² is 0.00, with z along the axis of Vzz; Au4's d orbitals hold 9.75 electrons, and dxy + dx²−y² − (dxz + dyz)/2 − dz² is 0.00, with z along the axis of Vzz. These counts move charge from anions to cations, so they compare only between sites with like neighbours, and to about 0.03 electron. A positive imbalance makes Vzz more positive, but uneven p orbitals, which aren't counted, often outweigh it.", "The gradient at Au1, Au2, Au3 and Au4 is less sure than the known error says. Those of linear gold(I) were 11 to 38% too small, and those of square-planar gold(III) up to 1.9 mm/s off, most of all where the measured one is near zero.", "At Ca and Ag, a coarser mesh of k-points may change the gradient by up to a quarter, or by 0.04 × 10²¹ V/m² where it is small."]}, "run_times": {"this_property": ["r²SCAN single point with electric field gradients (11 atoms, 1,024 k-points): 34 s on 16 vCPUs (Intel Xeon).", "r²SCAN single point with electric field gradients on a coarser k-mesh as a check (11 atoms, 450 k-points): 66 s on 4 vCPUs (Intel Xeon).", "r²SCAN single point (11 atoms, 450 k-points): 39 s on 16 vCPUs (Intel Xeon).", "Together these used 24 vCPU-minutes."]}}